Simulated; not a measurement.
{"series": "A film of polar (Pca2₁) Hf₀.₅Zr₀.₅O₂, at the polar bulk's lattice, between Pt(111) electrodes", "what_changes": "the film's orientation", "about": "These values are gathered from the members' own records, and the series may have further members that aren't given here. A pair of members is compared in the methods that have both. The methods disagree on it if two put it in opposite orders, each by more than any stated margin, and it's otherwise too close to tell if one is within that margin. Signs are counted likewise. A percentage is null where the mean size is within the margin. Agreement between methods doesn't show that they're right.", "quantities": [{"quantity": "the electron barrier at the top electrode, with the polarisation pointing towards it, with HSE06's band edges, in eV", "methods_and_checks": ["Each is a shorted, periodic stack at 0 K, relaxed in r²SCAN+rVV10 in VASP from one domain, with interfaces that the learned potential PET-MAD proposed. The other methods are single points on that structure. The electrodes are strained onto the film, by amounts and in cells that can differ between members. An alloy is one ordered arrangement. A stack with an electrode of pure Fe, Co or Ni has collinear spin, and any other has no spin, even if it's magnetic. A barrier is the distance from the Fermi level to the film's band edge, extrapolated to its outermost cations along the straight line of the electrostatic potential at its middle's atoms, whose slope is the field. In a polar (001) fluorite that line is fitted with a tail from each face, which falls to 31% a plane, so its field is the one that the middle would have without the faces' distortions. The values with HSE06's edges are r²SCAN+rVV10's, moved by HSE06's shift of the edge in the film's bulk, so for one bulk their changes are r²SCAN+rVV10's own. These ideal interfaces miss our marks against measured ones, which are rough, oxidised and full of defects. Our 52 barriers with HSE06's edges are a mean of 0.6 eV (28%) off, counting three that we couldn't calculate as wholly wrong, and their changes between electrodes 0.47 eV (94%), with 71% of signs right. In GaN the Fermi level always came out too near the valence band, by up to 1.2 eV. In our own tests, HSE06 in the whole stack differed from its edges alone by a mean of 0.15 eV, and by up to 0.7 (25%). An electrode twice as thick moved two stacks' barriers by up to 0.07 eV (3%), and Quantum ESPRESSO matched VASP's PBEsol barriers to a mean of 0.01 eV (under 1%). Faces of nearly the same energy can have very different barriers, and the search can miss a lower one. Between HfO₂, Hf₀.₅Zr₀.₅O₂ and ZrO₂ on one electrode, beyond the usual shift between those films, 30% of the barriers differed by over 0.25 eV (14% of their mean), and the worst by 2.5 eV, which can reverse the change on switching. So such a difference may come from the face that was found, and not from the film or electrode."], "members": [{"member": "(001), 8 cation planes thick", "note": "Its cell has 26 Å², with an electrode strained by up to 6%. It has doubts on a distorted electrode.", "HSE06's edges on r²SCAN+rVV10's line-up": 3.51}, {"member": "(111), 6 cation planes thick", "note": "Its cell has 45 Å², with an electrode strained by up to 3%. It has doubts on a distorted electrode.", "HSE06's edges on r²SCAN+rVV10's line-up": 2.83}]}, {"quantity": "the electron barrier at the top electrode, with the polarisation pointing towards it, in eV", "methods_and_checks": ["Each is a shorted, periodic stack at 0 K, relaxed in r²SCAN+rVV10 in VASP from one domain, with interfaces that the learned potential PET-MAD proposed. The other methods are single points on that structure. The electrodes are strained onto the film, by amounts and in cells that can differ between members. An alloy is one ordered arrangement. A stack with an electrode of pure Fe, Co or Ni has collinear spin, and any other has no spin, even if it's magnetic. A barrier is the distance from the Fermi level to the film's band edge, extrapolated to its outermost cations along the straight line of the electrostatic potential at its middle's atoms, whose slope is the field. In a polar (001) fluorite that line is fitted with a tail from each face, which falls to 31% a plane, so its field is the one that the middle would have without the faces' distortions. These ideal interfaces miss our marks against measured ones, which are rough, oxidised and full of defects. Our 52 barriers with HSE06's edges are a mean of 0.6 eV (28%) off, counting three that we couldn't calculate as wholly wrong, and their changes between electrodes 0.47 eV (94%), with 71% of signs right. In GaN the Fermi level always came out too near the valence band, by up to 1.2 eV. In our own tests, HSE06 in the whole stack differed from its edges alone by a mean of 0.15 eV, and by up to 0.7 (25%). An electrode twice as thick moved two stacks' barriers by up to 0.07 eV (3%), and Quantum ESPRESSO matched VASP's PBEsol barriers to a mean of 0.01 eV (under 1%). Faces of nearly the same energy can have very different barriers, and the search can miss a lower one. Between HfO₂, Hf₀.₅Zr₀.₅O₂ and ZrO₂ on one electrode, beyond the usual shift between those films, 30% of the barriers differed by over 0.25 eV (14% of their mean), and the worst by 2.5 eV, which can reverse the change on switching. So such a difference may come from the face that was found, and not from the film or electrode."], "members": [{"member": "(001), 8 cation planes thick", "note": "Its cell has 26 Å², with an electrode strained by up to 6%. It has doubts on a distorted electrode.", "r²SCAN+rVV10": 3.09, "PBEsol": 2.75, "LDA": 2.69, "RPBE": 2.81, "TASK": 3.57}, {"member": "(111), 6 cation planes thick", "note": "Its cell has 45 Å², with an electrode strained by up to 3%. It has doubts on a distorted electrode.", "r²SCAN+rVV10": 2.41, "PBEsol": 2.1, "LDA": 2.05, "RPBE": 2.17, "TASK": 2.86}], "agreement": {"margin": 0.05, "all methods": {"on_each_member's_sign": {"agree": 2, "disagree": 0}, "on_each_pair's_order": {"agree": 1, "disagree": 0}}, "PBEsol against r²SCAN+rVV10": {"on_each_member's_sign": {"agree": 2, "disagree": 0}, "on_each_pair's_order": {"agree": 1, "disagree": 0}, "mean_difference": -0.325, "mean_absolute_difference_as_percent_of_the_mean_size": 11.8, "mean_absolute_difference_in_changes_between_members_as_percent_of_their_mean_size": 4.4}, "LDA against r²SCAN+rVV10": {"on_each_member's_sign": {"agree": 2, "disagree": 0}, "on_each_pair's_order": {"agree": 1, "disagree": 0}, "mean_difference": -0.38, "mean_absolute_difference_as_percent_of_the_mean_size": 13.8, "mean_absolute_difference_in_changes_between_members_as_percent_of_their_mean_size": 5.9}, "RPBE against r²SCAN+rVV10": {"on_each_member's_sign": {"agree": 2, "disagree": 0}, "on_each_pair's_order": {"agree": 1, "disagree": 0}, "mean_difference": -0.26, "mean_absolute_difference_as_percent_of_the_mean_size": 9.5, "mean_absolute_difference_in_changes_between_members_as_percent_of_their_mean_size": 5.9}, "TASK against r²SCAN+rVV10": {"on_each_member's_sign": {"agree": 2, "disagree": 0}, "on_each_pair's_order": {"agree": 1, "disagree": 0}, "mean_difference": 0.465, "mean_absolute_difference_as_percent_of_the_mean_size": 16.9, "mean_absolute_difference_in_changes_between_members_as_percent_of_their_mean_size": 4.4}}}, {"quantity": "the electron barrier at the top electrode, with the polarisation pointing away from it, with HSE06's band edges, in eV", "methods_and_checks": ["Each is a shorted, periodic stack at 0 K, relaxed in r²SCAN+rVV10 in VASP from one domain, with interfaces that the learned potential PET-MAD proposed. The other methods are single points on that structure. The electrodes are strained onto the film, by amounts and in cells that can differ between members. An alloy is one ordered arrangement. A stack with an electrode of pure Fe, Co or Ni has collinear spin, and any other has no spin, even if it's magnetic. A barrier is the distance from the Fermi level to the film's band edge, extrapolated to its outermost cations along the straight line of the electrostatic potential at its middle's atoms, whose slope is the field. In a polar (001) fluorite that line is fitted with a tail from each face, which falls to 31% a plane, so its field is the one that the middle would have without the faces' distortions. The values with HSE06's edges are r²SCAN+rVV10's, moved by HSE06's shift of the edge in the film's bulk, so for one bulk their changes are r²SCAN+rVV10's own. These ideal interfaces miss our marks against measured ones, which are rough, oxidised and full of defects. Our 52 barriers with HSE06's edges are a mean of 0.6 eV (28%) off, counting three that we couldn't calculate as wholly wrong, and their changes between electrodes 0.47 eV (94%), with 71% of signs right. In GaN the Fermi level always came out too near the valence band, by up to 1.2 eV. In our own tests, HSE06 in the whole stack differed from its edges alone by a mean of 0.15 eV, and by up to 0.7 (25%). An electrode twice as thick moved two stacks' barriers by up to 0.07 eV (3%), and Quantum ESPRESSO matched VASP's PBEsol barriers to a mean of 0.01 eV (under 1%). Faces of nearly the same energy can have very different barriers, and the search can miss a lower one. Between HfO₂, Hf₀.₅Zr₀.₅O₂ and ZrO₂ on one electrode, beyond the usual shift between those films, 30% of the barriers differed by over 0.25 eV (14% of their mean), and the worst by 2.5 eV, which can reverse the change on switching. So such a difference may come from the face that was found, and not from the film or electrode."], "members": [{"member": "(001), 8 cation planes thick", "note": "Its cell has 26 Å², with an electrode strained by up to 6%. It has doubts on a distorted electrode.", "HSE06's edges on r²SCAN+rVV10's line-up": 3.12}, {"member": "(111), 6 cation planes thick", "note": "Its cell has 45 Å², with an electrode strained by up to 3%. It has doubts on a distorted electrode.", "HSE06's edges on r²SCAN+rVV10's line-up": 2.82}]}, {"quantity": "the electron barrier at the top electrode, with the polarisation pointing away from it, in eV", "methods_and_checks": ["Each is a shorted, periodic stack at 0 K, relaxed in r²SCAN+rVV10 in VASP from one domain, with interfaces that the learned potential PET-MAD proposed. The other methods are single points on that structure. The electrodes are strained onto the film, by amounts and in cells that can differ between members. An alloy is one ordered arrangement. A stack with an electrode of pure Fe, Co or Ni has collinear spin, and any other has no spin, even if it's magnetic. A barrier is the distance from the Fermi level to the film's band edge, extrapolated to its outermost cations along the straight line of the electrostatic potential at its middle's atoms, whose slope is the field. In a polar (001) fluorite that line is fitted with a tail from each face, which falls to 31% a plane, so its field is the one that the middle would have without the faces' distortions. These ideal interfaces miss our marks against measured ones, which are rough, oxidised and full of defects. Our 52 barriers with HSE06's edges are a mean of 0.6 eV (28%) off, counting three that we couldn't calculate as wholly wrong, and their changes between electrodes 0.47 eV (94%), with 71% of signs right. In GaN the Fermi level always came out too near the valence band, by up to 1.2 eV. In our own tests, HSE06 in the whole stack differed from its edges alone by a mean of 0.15 eV, and by up to 0.7 (25%). An electrode twice as thick moved two stacks' barriers by up to 0.07 eV (3%), and Quantum ESPRESSO matched VASP's PBEsol barriers to a mean of 0.01 eV (under 1%). Faces of nearly the same energy can have very different barriers, and the search can miss a lower one. Between HfO₂, Hf₀.₅Zr₀.₅O₂ and ZrO₂ on one electrode, beyond the usual shift between those films, 30% of the barriers differed by over 0.25 eV (14% of their mean), and the worst by 2.5 eV, which can reverse the change on switching. So such a difference may come from the face that was found, and not from the film or electrode."], "members": [{"member": "(001), 8 cation planes thick", "note": "Its cell has 26 Å², with an electrode strained by up to 6%. It has doubts on a distorted electrode.", "r²SCAN+rVV10": 2.7, "PBEsol": 2.35, "LDA": 2.31, "RPBE": 2.41, "TASK": 3.15}, {"member": "(111), 6 cation planes thick", "note": "Its cell has 45 Å², with an electrode strained by up to 3%. It has doubts on a distorted electrode.", "r²SCAN+rVV10": 2.4, "PBEsol": 2.09, "LDA": 2.04, "RPBE": 2.15, "TASK": 2.86}], "agreement": {"margin": 0.05, "all methods": {"on_each_member's_sign": {"agree": 2, "disagree": 0}, "on_each_pair's_order": {"agree": 1, "disagree": 0}}, "PBEsol against r²SCAN+rVV10": {"on_each_member's_sign": {"agree": 2, "disagree": 0}, "on_each_pair's_order": {"agree": 1, "disagree": 0}, "mean_difference": -0.33, "mean_absolute_difference_as_percent_of_the_mean_size": 12.9, "mean_absolute_difference_in_changes_between_members_as_percent_of_their_mean_size": 13.3}, "LDA against r²SCAN+rVV10": {"on_each_member's_sign": {"agree": 2, "disagree": 0}, "on_each_pair's_order": {"agree": 1, "disagree": 0}, "mean_difference": -0.375, "mean_absolute_difference_as_percent_of_the_mean_size": 14.7, "mean_absolute_difference_in_changes_between_members_as_percent_of_their_mean_size": 10.0}, "RPBE against r²SCAN+rVV10": {"on_each_member's_sign": {"agree": 2, "disagree": 0}, "on_each_pair's_order": {"agree": 1, "disagree": 0}, "mean_difference": -0.27, "mean_absolute_difference_as_percent_of_the_mean_size": 10.6, "mean_absolute_difference_in_changes_between_members_as_percent_of_their_mean_size": 13.3}, "TASK against r²SCAN+rVV10": {"on_each_member's_sign": {"agree": 2, "disagree": 0}, "on_each_pair's_order": {"agree": 1, "disagree": 0}, "mean_difference": 0.455, "mean_absolute_difference_as_percent_of_the_mean_size": 17.8, "mean_absolute_difference_in_changes_between_members_as_percent_of_their_mean_size": 3.3}}}, {"quantity": "the upward polarisation in the film's middle, as a share of the bulk's at the same strain, after relaxing from the upward state", "methods_and_checks": ["Each is a shorted, periodic stack at 0 K, relaxed in r²SCAN+rVV10 in VASP from one domain, with interfaces that the learned potential PET-MAD proposed. The other methods are single points on that structure. The electrodes are strained onto the film, by amounts and in cells that can differ between members. An alloy is one ordered arrangement. A stack with an electrode of pure Fe, Co or Ni has collinear spin, and any other has no spin, even if it's magnetic. The barriers' changes on switching also miss our mark. Eight are a mean of 0.7 eV (130%) from measured ones, which is worse than guessing no change. SrRuO₃'s screening length on BaTiO₃ is 2.1 and 3.4 times two measured ones. An electrode twice as thick moved two stacks' changes by 0.05 eV (14 and 10%). Faces of nearly the same energy can have very different barriers, and the search can miss a lower one. Between HfO₂, Hf₀.₅Zr₀.₅O₂ and ZrO₂ on one electrode, beyond the usual shift between those films, 30% of the barriers differed by over 0.25 eV (14% of their mean), and the worst by 2.5 eV, which can reverse the change on switching. So such a difference may come from the face that was found, and not from the film or electrode."], "members": [{"member": "(001), 8 cation planes thick", "note": "Its cell has 26 Å², with an electrode strained by up to 6%. It has doubts on a distorted electrode.", "r²SCAN+rVV10": 1.07}, {"member": "(111), 6 cation planes thick", "note": "Its cell has 45 Å², with an electrode strained by up to 3%. It has doubts on a distorted electrode.", "r²SCAN+rVV10": 1.0}]}, {"quantity": "the top electrode's electron barrier with the polarisation pointing away from it, less that with it pointing towards it, in eV", "methods_and_checks": ["Each is a shorted, periodic stack at 0 K, relaxed in r²SCAN+rVV10 in VASP from one domain, with interfaces that the learned potential PET-MAD proposed. The other methods are single points on that structure. The electrodes are strained onto the film, by amounts and in cells that can differ between members. An alloy is one ordered arrangement. A stack with an electrode of pure Fe, Co or Ni has collinear spin, and any other has no spin, even if it's magnetic. A barrier is the distance from the Fermi level to the film's band edge, extrapolated to its outermost cations along the straight line of the electrostatic potential at its middle's atoms, whose slope is the field. In a polar (001) fluorite that line is fitted with a tail from each face, which falls to 31% a plane, so its field is the one that the middle would have without the faces' distortions. A cubic electrode on a perovskite starts from one registry in both polarities, and otherwise each polarity has its own lowest interfaces. A change in their bonding can outweigh the imperfect screening, and reverse the sign. The barriers' changes on switching also miss our mark. Eight are a mean of 0.7 eV (130%) from measured ones, which is worse than guessing no change. SrRuO₃'s screening length on BaTiO₃ is 2.1 and 3.4 times two measured ones. An electrode twice as thick moved two stacks' changes by 0.05 eV (14 and 10%). Faces of nearly the same energy can have very different barriers, and the search can miss a lower one. Between HfO₂, Hf₀.₅Zr₀.₅O₂ and ZrO₂ on one electrode, beyond the usual shift between those films, 30% of the barriers differed by over 0.25 eV (14% of their mean), and the worst by 2.5 eV, which can reverse the change on switching. So such a difference may come from the face that was found, and not from the film or electrode."], "members": [{"member": "(001), 8 cation planes thick", "note": "Its cell has 26 Å², with an electrode strained by up to 6%. It has doubts on a distorted electrode.", "r²SCAN+rVV10": -0.4, "PBEsol": -0.39, "LDA": -0.39, "RPBE": -0.4, "TASK": -0.42}, {"member": "(111), 6 cation planes thick", "note": "Its cell has 45 Å², with an electrode strained by up to 3%. It has doubts on a distorted electrode.", "r²SCAN+rVV10": -0.01, "PBEsol": -0.01, "LDA": -0.01, "RPBE": -0.01, "TASK": 0.01}], "agreement": {"margin": 0.05, "all methods": {"on_each_member's_sign": {"agree": 1, "disagree": 0, "too_close_to_tell": 1}, "on_each_pair's_order": {"agree": 1, "disagree": 0}}, "PBEsol against r²SCAN+rVV10": {"on_each_member's_sign": {"agree": 1, "disagree": 0, "too_close_to_tell": 1}, "on_each_pair's_order": {"agree": 1, "disagree": 0}, "mean_difference": 0.005, "mean_absolute_difference_as_percent_of_the_mean_size": 2.4, "mean_absolute_difference_in_changes_between_members_as_percent_of_their_mean_size": 2.6}, "LDA against r²SCAN+rVV10": {"on_each_member's_sign": {"agree": 1, "disagree": 0, "too_close_to_tell": 1}, "on_each_pair's_order": {"agree": 1, "disagree": 0}, "mean_difference": 0.005, "mean_absolute_difference_as_percent_of_the_mean_size": 2.4, "mean_absolute_difference_in_changes_between_members_as_percent_of_their_mean_size": 2.6}, "RPBE against r²SCAN+rVV10": {"on_each_member's_sign": {"agree": 1, "disagree": 0, "too_close_to_tell": 1}, "on_each_pair's_order": {"agree": 1, "disagree": 0}, "mean_difference": 0.0, "mean_absolute_difference_as_percent_of_the_mean_size": 0.0, "mean_absolute_difference_in_changes_between_members_as_percent_of_their_mean_size": 0.0}, "TASK against r²SCAN+rVV10": {"on_each_member's_sign": {"agree": 1, "disagree": 0, "too_close_to_tell": 1}, "on_each_pair's_order": {"agree": 1, "disagree": 0}, "mean_difference": 0.0, "mean_absolute_difference_as_percent_of_the_mean_size": 9.8, "mean_absolute_difference_in_changes_between_members_as_percent_of_their_mean_size": 10.3}}}, {"quantity": "the top electrode's effective screening length, in Å", "methods_and_checks": ["Each is a shorted, periodic stack at 0 K, relaxed in r²SCAN+rVV10 in VASP from one domain, with interfaces that the learned potential PET-MAD proposed. The other methods are single points on that structure. The electrodes are strained onto the film, by amounts and in cells that can differ between members. An alloy is one ordered arrangement. A stack with an electrode of pure Fe, Co or Ni has collinear spin, and any other has no spin, even if it's magnetic. A barrier is the distance from the Fermi level to the film's band edge, extrapolated to its outermost cations along the straight line of the electrostatic potential at its middle's atoms, whose slope is the field. In a polar (001) fluorite that line is fitted with a tail from each face, which falls to 31% a plane, so its field is the one that the middle would have without the faces' distortions. The effective screening length is ε₀ times the barrier's change on switching, over the displacement field's. A cubic electrode on a perovskite starts from one registry in both polarities, and otherwise each polarity has its own lowest interfaces. A change in their bonding can outweigh the imperfect screening, and reverse the sign. The barriers' changes on switching also miss our mark. Eight are a mean of 0.7 eV (130%) from measured ones, which is worse than guessing no change. SrRuO₃'s screening length on BaTiO₃ is 2.1 and 3.4 times two measured ones. An electrode twice as thick moved two stacks' changes by 0.05 eV (14 and 10%). Faces of nearly the same energy can have very different barriers, and the search can miss a lower one. Between HfO₂, Hf₀.₅Zr₀.₅O₂ and ZrO₂ on one electrode, beyond the usual shift between those films, 30% of the barriers differed by over 0.25 eV (14% of their mean), and the worst by 2.5 eV, which can reverse the change on switching. So such a difference may come from the face that was found, and not from the film or electrode."], "members": [{"member": "(001), 8 cation planes thick", "note": "Its cell has 26 Å², with an electrode strained by up to 6%. It has doubts on a distorted electrode.", "r²SCAN+rVV10": -0.029}, {"member": "(111), 6 cation planes thick", "note": "Its cell has 45 Å², with an electrode strained by up to 3%. It has doubts on a distorted electrode.", "r²SCAN+rVV10": -0.002}]}, {"quantity": "the field along the polarisation, in MV/cm", "methods_and_checks": ["Each is a shorted, periodic stack at 0 K, relaxed in r²SCAN+rVV10 in VASP from one domain, with interfaces that the learned potential PET-MAD proposed. The other methods are single points on that structure. The electrodes are strained onto the film, by amounts and in cells that can differ between members. An alloy is one ordered arrangement. A stack with an electrode of pure Fe, Co or Ni has collinear spin, and any other has no spin, even if it's magnetic. A barrier is the distance from the Fermi level to the film's band edge, extrapolated to its outermost cations along the straight line of the electrostatic potential at its middle's atoms, whose slope is the field. In a polar (001) fluorite that line is fitted with a tail from each face, which falls to 31% a plane, so its field is the one that the middle would have without the faces' distortions. A cubic electrode on a perovskite starts from one registry in both polarities, and otherwise each polarity has its own lowest interfaces. A change in their bonding can outweigh the imperfect screening, and reverse the sign. The barriers' changes on switching also miss our mark. Eight are a mean of 0.7 eV (130%) from measured ones, which is worse than guessing no change. SrRuO₃'s screening length on BaTiO₃ is 2.1 and 3.4 times two measured ones. An electrode twice as thick moved two stacks' changes by 0.05 eV (14 and 10%). Faces of nearly the same energy can have very different barriers, and the search can miss a lower one. Between HfO₂, Hf₀.₅Zr₀.₅O₂ and ZrO₂ on one electrode, beyond the usual shift between those films, 30% of the barriers differed by over 0.25 eV (14% of their mean), and the worst by 2.5 eV, which can reverse the change on switching. So such a difference may come from the face that was found, and not from the film or electrode."], "members": [{"member": "(001), 8 cation planes thick", "note": "Its cell has 26 Å², with an electrode strained by up to 6%. It has doubts on a distorted electrode.", "r²SCAN+rVV10": 2.26, "PBEsol": 2.24, "LDA": 2.21, "RPBE": 2.29, "TASK": 2.39}, {"member": "(111), 6 cation planes thick", "note": "Its cell has 45 Å², with an electrode strained by up to 3%. It has doubts on a distorted electrode.", "r²SCAN+rVV10": 0.08, "PBEsol": 0.08, "LDA": 0.05, "RPBE": 0.1, "TASK": -0.04}], "agreement": {"margin": 0.3, "all methods": {"on_each_member's_sign": {"agree": 1, "disagree": 0, "too_close_to_tell": 1}, "on_each_pair's_order": {"agree": 1, "disagree": 0}}, "PBEsol against r²SCAN+rVV10": {"on_each_member's_sign": {"agree": 1, "disagree": 0, "too_close_to_tell": 1}, "on_each_pair's_order": {"agree": 1, "disagree": 0}, "mean_difference": -0.01, "mean_absolute_difference_as_percent_of_the_mean_size": 0.9, "mean_absolute_difference_in_changes_between_members_as_percent_of_their_mean_size": 0.9}, "LDA against r²SCAN+rVV10": {"on_each_member's_sign": {"agree": 1, "disagree": 0, "too_close_to_tell": 1}, "on_each_pair's_order": {"agree": 1, "disagree": 0}, "mean_difference": -0.04, "mean_absolute_difference_as_percent_of_the_mean_size": 3.4, "mean_absolute_difference_in_changes_between_members_as_percent_of_their_mean_size": 0.9}, "RPBE against r²SCAN+rVV10": {"on_each_member's_sign": {"agree": 1, "disagree": 0, "too_close_to_tell": 1}, "on_each_pair's_order": {"agree": 1, "disagree": 0}, "mean_difference": 0.025, "mean_absolute_difference_as_percent_of_the_mean_size": 2.1, "mean_absolute_difference_in_changes_between_members_as_percent_of_their_mean_size": 0.5}, "TASK against r²SCAN+rVV10": {"on_each_member's_sign": {"agree": 1, "disagree": 0, "too_close_to_tell": 1}, "on_each_pair's_order": {"agree": 1, "disagree": 0}, "mean_difference": 0.005, "mean_absolute_difference_as_percent_of_the_mean_size": 10.7, "mean_absolute_difference_in_changes_between_members_as_percent_of_their_mean_size": 11.5}}}]}